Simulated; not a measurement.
{"formula": "Mg4AgAu3", "space_group": "R-3m", "property": "orbital make-up of the electronic states", "method": {"name": "r²SCAN, with Löwdin's projections of the states", "program": "our DFT code", "known_error": "In our tests on 61 crystals, our DFT code and VASP agreed within 0.05 eV on a centre and 1 point on a share nine times in ten, but another choice of orbitals often changes a share by 10 to 60% of itself, and typically moves a centre by 0.1 eV, or by 0.3 for an early metal's d and 0.7 for a metal's p."}, "notes": ["Our DFT code projects the states on free atoms' orbitals, made orthogonal by Löwdin's method, and our own script averages over energy, so counts and shares are approximate.", "A shell's centre is the mean energy of the middle 80% of its filled states, over all its element's atoms, and its marks are the means around their 10% and 90% points. Its count includes its share of the bonds, so a formally empty shell has one too.", "Energies are from the Fermi level, and states are counted down to −12 eV. A shell may have gaps between its marks, so its centre is a mean and needn't be a level. Weight in a distant band can pull a mark far out, and the centre too.", "Densities of states are of both spins, and are converged to about 5%, except beside narrow peaks and in dips. Those at the Fermi level are averaged over about 0.1 eV, so beside a steep edge they take in its tail.", "These states are calculated without spin–orbit coupling, which would split Au 5d."], "caution": "Some of these results are doubtful; see the notes after them.", "structure": {"cell": {"a": 4.632, "c": 22.748}, "sites": [["Mg", "6c", 0, 0, 0.1271], ["Mg", "6c", 0, 0, 0.3771], ["Ag", "3a", 0, 0, 0], ["Au", "3b", 0, 0, 0.5], ["Au", "6c", 0, 0, 0.2537]], "relaxed_in": "r²SCAN", "starting_structure": "a calculated one from the Alexandria database"}, "values": {"filled_shells": {"Ag 4d": {"electrons_per_atom": 9.9, "centre_eV": -5.41, "lower_mark_eV": -6.2, "upper_mark_eV": -4.4}, "Au 5d": {"electrons_per_atom": 9.8, "centre_eV": -5.09, "lower_mark_eV": -6.1, "upper_mark_eV": -4.1}}, "states_at_the_fermi_level_per_eV_per_atom": 0.28, "mean_states_per_eV_per_atom_in_ranges_from_the_fermi_level": {"−1.5 to 0 eV": 0.28, "−0.3 to 0 eV": 0.27, "0 to 0.3 eV": 0.27, "0 to 1.5 eV": 0.26}, "shares_at_the_fermi_level_percent": {"Au 5d": 6, "Ag 4d": 1, "the rest": 93}, "states_at_the_fermi_level_per_eV_per_atom_of_its_element": {"Ag 4d": 0.028, "Au 5d": 0.046}}, "ground_state": {"method": "r²SCAN", "program": "our DFT code", "energy_above_hull_meV_per_atom": 1, "magnetic_order": "none"}, "notes_on_the_results": {"notes": ["Within 1.5 eV of the Fermi level the density of states, per eV and atom and averaged over about 0.1 eV, is highest (0.31) at −1.20 eV. Within 1.5 eV of the Fermi level it is lowest (0.23) at +0.95 eV.", "The rest of the states lies in shells that aren't named, such as most elements' outer s, or in no orbital, as between the atoms. At the Fermi level it is so large that the named shells are a poor description. Most metals' empty p shells aren't projected on, so their neighbours' counts and shares take in part of that weight."]}, "run_times": {"this_property": ["Our DFT code, r²SCAN single point with density of states (8 atoms, 9×9×9 k-mesh, 17×17×17 k-mesh for the density of states): 25 s on 16 vCPUs (AMD EPYC)."]}}